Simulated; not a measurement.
{"formula": "Y3PtAl3", "space_group": "C2/m", "property": "optical response and colour of a metal", "method": {"name": "r²SCAN", "program": "dft", "known_error": "In our tests on 21 metals, its reflectance near 633 nm missed the measured one by 4 percentage points in the median, but by 19 to 28 in copper, TiN and AuAl₂, and in an earlier test by 38 in VN."}, "notes": ["The spectrum is that of independent particles, without local fields or spin–orbit coupling. The free electrons' damping isn't calculated, but taken as 0.1 eV. The transitions between bands are smeared by 0.1 eV, and their lifetimes, which would smooth peaks and dips, are left out.", "A reflectance is a flat surface's at normal incidence, and the colour is that of its mirror reflection in daylight. They and ε are means over polarisations. The film is free-standing and has that mean ε, and the sunlight is AM1.5G. The sphere is far smaller than the wavelength, and a value for a range is a mean over photon energy.", "The lowest plasmon is taken as the first energy at which ε₁ rises through zero with an ε₂ under 2, or under 5 if that zero is sharp. The strongest peak of energy loss can lie far higher. Over 8 eV ε₁ often grazes zero, so the plasmon can be many eV wide, and another zero could have counted. Its energy hasn't been tested against measurement."], "structure": {"cell": {"a": 10.872, "b": 4.371, "c": 14.455, "beta": 109.38}, "sites": [["Y", "4i", 0.0217, 0, 0.382], ["Y", "4i", 0.1055, 0, 0.9222], ["Y", "4i", 0.2393, 0, 0.2351], ["Pt", "4i", 0.2543, 0, 0.6127], ["Al", "4i", 0.3428, 0, 0.4645], ["Al", "4i", 0.3943, 0, 0.9235], ["Al", "4i", 0.4651, 0, 0.7648]], "relaxed_in": "r²SCAN", "starting_structure": "a calculated one from the Alexandria database"}, "values": {"unscreened_plasma_energy_of_free_electrons_eV": 2.61, "least_unscreened_plasma_energy_over_polarisations_eV": 1.74, "polarisation_of_plasmon_and_onset": "in the direction in which the crystal conducts best", "lowest_plasmon_eV": 13.55, "interband_onset_eV": null, "reflectance_percent": {"450 nm": 45, "550 nm": 51, "633 nm": 50, "650 nm": 51}, "permittivity_at_633_nm": {"ε1": -1.4, "ε2": 14}, "interband_ε2": {"0.5 eV": 59, "0.75 eV": 49, "1 eV": 34, "1.25 eV": 25, "1.5 eV": 19, "2 eV": 13, "3 eV": 8.1, "5 eV": 8.6}, "plasmonic_quality_−ε1/ε2_at_633_nm": 0.1, "colour_CIELAB": {"L*": 76, "a*": -1, "b*": 5, "C*": 5}, "sunlight_absorbed_by_an_opaque_piece_percent": 45, "daylight_through_a_10_nm_film_percent": 34, "width_of_hyperbolic_range_eV": 0.0, "absorption_of_a_small_sphere_in_water_um2_per_um3": {"400 to 700 nm": 24, "700 to 1350 nm": 6.9}, "mean_interband_ε2_from_800_to_2500_nm": 36}, "ground_state": {"method": "r²SCAN", "program": "dft", "energy_above_hull_meV_per_atom": 35, "magnetic_order": "none"}, "notes_on_the_results": {"notes": ["The free electrons' plasma energy is 2.61 eV (3.5 along b, 2.3 at 9° from a and 1.7 nearly perpendicular to the ab plane). The plasmon is given for light polarised in the direction in which the crystal conducts best. That polarisation's ε₁ first rises through zero at 3.15 eV, but with an ε₂ of 7.2 that is too damped to count as a plasmon. The lowest zero that is sharp, or has little loss, is the plasmon at 13.55 eV.", "Up to 8 eV, the mean ε₂ of the transitions between bands has a local peak of 8.6 at 5.0 eV. For light polarised in the direction in which the crystal conducts best, the ε₂ of the transitions between bands is already over 1 at 0.3 eV, the lowest energy that is looked at, so no onset is given. A clear window, in which it stays under 1 just above the plasmon, is looked for only where the plasmon lies under 5 eV.", "At 633 nm, by axis, ε is −4.6 + 13i at 24° from a, −1.3 + 13i along b and 1.7 + 14i at 44° from c. Depending on the polarisation, the reflectance runs from 45 to 55%, a contrast of 10 points.", "The absorption of a small sphere of it in water has no strong, clear peak between 0.5 and 5 eV, but rises to 52 μm² per μm³ by 5 eV. The sphere's plasmon needs ε₁ near −3.5 and a small ε₂.", "From 1.82 eV to 2.66 eV, ε₁ is negative for one polarisation and positive for another, and that is the widest of several such stretches. But to count as hyperbolic it has to be larger in size than ε₂ in both, and no such range is 0.05 eV wide. Within that stretch it comes nearest at 2.48 eV, where ε is −2.3 + 8.6i nearly perpendicular to the bc plane and 2.6 + 13i at 6° from c."]}, "run_times": {"this_property": ["r²SCAN single point with independent-particle optics (14 atoms, 225 k-points, 193 bands, k·p interpolation between the k-points): 67 s on 16 vCPUs (AMD EPYC)."]}}